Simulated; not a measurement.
{"formula": "SrEuCd2Sn2", "space_group": "P3m1", "property": "band gap", "method": {"name": "HSE06, without phonons or spin–orbit coupling", "program": "dft", "known_error": "In our tests HSE06 closed several narrow gaps, of up to 0.3 eV, and an optical one of 0.75 eV. A zero can also be false where the real crystal has a lower symmetry."}, "notes": ["The remaining notes are on the crystal's structure and ground state.", "r²SCAN puts Eu's filled 4f levels too high, which narrows the gap of a compound of divalent Eu or closes it, and its volume can be 5% too small.", "r²SCAN can choose the wrong magnetic order in a metal."], "caution": "The crystal's structure or ground state is in some doubt; see the notes after the results.", "structure": {"cell": {"a": 4.952, "c": 8.054}, "sites": [["Sr", "1a", 0, 0, 0], ["Eu", "1a", 0, 0, 0.5006], ["Cd", "1b", "1/3", "2/3", 0.2108], ["Cd", "1c", "2/3", "1/3", 0.6979], ["Sn", "1b", "1/3", "2/3", 0.7851], ["Sn", "1c", "2/3", "1/3", 0.2959]], "relaxed_in": "r²SCAN", "starting_structure": "a calculated one from the Open Quantum Materials Database"}, "values": {"band_gap_eV": 0.0}, "ground_state": {"method": "r²SCAN", "program": "dft", "energy_above_hull_meV_per_atom": 3, "band_gap_eV": 0.0, "band_gap_with_spin_orbit_eV": 0.0, "magnetic_order": "antiferromagnetic", "kind_of_order_is_decided_in_this_method": false}, "notes_on_the_results": {"notes": ["The valence and conduction bands overlap, by at least 0.35 eV.", "The remaining notes are on the crystal's structure and ground state.", "The magnetic order is undecided, since the lowest states are too close to rank with confidence.", "Spin–orbit coupling takes the ground state's density of states at the Fermi level from 0.11 to 0.14 per eV per atom."]}, "run_times": {"this_property": ["HSE06 single point with band energies (12 atoms, 72 k-points, bands at 1 k-point, spin-polarised): 2.1 min on 16 vCPUs (Intel Xeon).", "HSE06 single point with band energies (12 atoms, 72 k-points, bands at 1 k-point, spin-polarised): 44 s on 32 vCPUs (Intel Xeon).", "PBEsol+U single point, 2 runs (12 atoms, 9 k-points, spin-polarised): 8 to 9 s each on 4 vCPUs (Intel Xeon).", "PBEsol+U search for the lowest filling of the orbitals (12 atoms, 9 k-points, spin-polarised, light settings): 40 s on 4 vCPUs (Intel Xeon).", "Together these used 60 vCPU-minutes."]}}